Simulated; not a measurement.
{"reaction": "TiCp2(NEt2)2 → TiCp2(NEt2) + NEt2", "what": "Loss of NEt2 from bis(cyclopentadienyl)bis(diethylamido)titanium as a radical, in the gas", "ligands": {"Cp": "cyclopentadienyl", "NEt2": "diethylamido"}, "about": "Each species is calculated as one uncharged molecule in vacuum, in its lowest form found, whatever its form in a real solid, liquid or vapour. Molecules are chosen to fill series, and some have never been made.", "series": ["Loss of NEt2 from MCp2(NEt2)2 as a radical, in the gas", "Loss of X from TiCp2X2 as a radical, in the gas", "Loss of NEt2 from Ti(NEt2)ₙCp₄₋ₙ as a radical, in the gas"], "method": {"program": "The DFT code, in Gaussian basis sets, with all electrons and scalar relativity (X2C).", "structures": "Shapes, conformers and spins were searched with the learned potential OrbMol-v2. The lowest few of each spin were then relaxed in PBE0-D3(BJ), which also gave the harmonic vibrations. That used x2c-TZVPPall on C and H, and the energies' basis on other atoms.", "energies": "Single points on those structures, each with a search for lower electronic states, in x2c-TZVPPall (quadruple zeta from K on) with added diffuse functions, and with no counterpoise correction. Open shells are unrestricted, and so is a singlet where that lowers it. Each species has the spin that is lowest in ωB97M-V, which is the main method. ωB97M(2) is a double hybrid. Its second-order term can fail badly for a partly filled d shell, above all in the first row.", "thermal_terms": "An ideal gas at 1 bar, of rigid rotors with PBE0-D3(BJ)'s unscaled harmonic vibrations. The entropy of modes under about 100 cm⁻¹ is damped by Grimme's formula. Only one conformer counts, so entropies and free energies of floppy molecules are rough. All the methods share these terms, and the spin–orbit shift.", "charges_and_bond_orders": "Intrinsic charges and spin populations come from the DFT code's own form of intrinsic atomic orbitals, and bond orders are Wiberg–Mayer indices in similar orbitals.", "spin_orbit_coupling": "Only degenerate radicals' first-order lowering is counted, from their PBE0 orbitals, or for a free atom from the DFT code's built-in PBE atom."}, "check_against_measurements": "This reaction counts as unchecked, as the check had too few cases like it. On 30 measured transition metals' bond enthalpies (nearly all to F, Cl or methyl, and none of them to Zr or Hf), ωB97M-V is off by a mean of 18 kJ/mol (4.8%), and passes the marks that were set beforehand.", "check_of_the_search": "Of 139 random reactions that were searched again, with 2.5 times the effort and other random starts, 0 of 263 species and 2 of 32 saddles came out over 4 kJ/mol lower. The largest fall in a barrier was 41 kJ/mol (13%). The reaction enthalpies moved by a mean of 0.1 kJ/mol (0.04%). That leaves out 1 whose repeat hadn't ended.", "products_less_reactants": {"enthalpy_at_298_K_kJ_per_mol": {"ωB97M-V": 146.5, "PBE0-D3(BJ)": 147.9, "r²SCAN-D4": 163.1, "ωB97M(2)": 187.8}, "agreement": "The 4 values agree on its sign. They span 41 kJ/mol, or 28% of ωB97M-V's.", "its_parts_kJ_per_mol": {"ωB97M-V electronic energy": 160.9, "spin–orbit shift": 0.0, "PBE0-D3(BJ) zero-point energy": -17.0, "heating to 298 K": 2.6}, "PBE0-D3(BJ)_entropy_at_298_K_J_per_mol_K": 224, "ωB97M-V_Gibbs_energy_at_1_bar_kJ_per_mol": {"298 K": 80, "500 K": 35, "700 K": -8}, "D3(BJ)_dispersion's_part_of_PBE0's_value_kJ_per_mol": 49.3}, "the_broken_bond_in_PBE0-D3(BJ)": {"ligand": "NEt2", "distances_Å": {"Ti–N": 1.98}, "bond_order": 0.93, "relaxed_force_constant_N_per_m": 202, "ligand's_intrinsic_charge_e": -0.3, "ligand's_Bader_charge_e": -0.5, "electronic_energy_to_part_the_unrelaxed_fragments_kJ_per_mol": 261, "their_relaxation_afterwards_kJ_per_mol": {"the rest": -77, "the ligand": -22}}, "ceilings_on_the_rate": {"method": "A rough ceiling, as no path was searched: the equilibrium constant, times the rate at which the two products would rejoin if every collision of hard spheres 5 Å across did so, and at most kT/h. A barrier to rejoining, a change of spin or the need to line up makes the real rate lower, perhaps by powers of ten. It's the forward rate alone, in the high-pressure limit, so a small molecule at a reactor's pressure can be far slower, and a surface far faster. The rates aren't checked against measurements, and an error of 10 kJ/mol changes one 8-fold at 300 °C. The methods share their entropies, whose error can be tenfold too, and isn't in the spread.", "200 °C": {"log10_of_the_rate_per_s": {"ωB97M-V": 5.2, "PBE0-D3(BJ)": 5.0, "r²SCAN-D4": 3.3, "ωB97M(2)": 0.6}, "spread_across_methods_in_powers_of_ten": 4.6, "in_ωB97M-V": {"set_by": "the products' parting", "ΔH_kJ_per_mol": 145, "log10_of_the_prefactor_of_exp(−ΔH/RT)_per_s": 21.2}}, "300 °C": {"log10_of_the_rate_per_s": {"ωB97M-V": 7.9, "PBE0-D3(BJ)": 7.8, "r²SCAN-D4": 6.4, "ωB97M(2)": 4.1}, "spread_across_methods_in_powers_of_ten": 3.8, "in_ωB97M-V": {"set_by": "the products' parting", "ΔH_kJ_per_mol": 144, "log10_of_the_prefactor_of_exp(−ΔH/RT)_per_s": 21.0}}, "400 °C": {"log10_of_the_rate_per_s": {"ωB97M-V": 9.8, "PBE0-D3(BJ)": 9.7, "r²SCAN-D4": 8.5, "ωB97M(2)": 6.6}, "spread_across_methods_in_powers_of_ten": 3.2, "in_ωB97M-V": {"set_by": "the products' parting", "ΔH_kJ_per_mol": 143, "log10_of_the_prefactor_of_exp(−ΔH/RT)_per_s": 20.9}}}, "species": [{"species": "TiCp2(NEt2)2", "name": "bis(cyclopentadienyl)bis(diethylamido)titanium", "formula": "C18H30N2Ti", "spin": "singlet", "starts_relaxed": {"by the learned potential": 56, "by DFT, until clearly higher": 2}, "in_PBE0-D3(BJ)": {"bonds_to_the_centre": [{"ligand": "Cp", "count": 2, "binds": "by 5 of its 5 possible donor atoms", "distances_Å": {"Ti–C": [2.426, 2.426, 2.443, 2.476, 2.498]}, "sum_of_those_bonds'_orders": 1.12, "ligand's_intrinsic_charge_e": -0.33}, {"ligand": "NEt2", "count": 2, "distances_Å": {"Ti–N": 1.979}, "bond_order": 0.93, "relaxed_force_constant_N_per_m": 203, "ligand's_intrinsic_charge_e": -0.3}], "angles_degrees": {"Cp–Ti–Cp": [124], "Cp–Ti–N": [107, 111], "N–Ti–N": [94]}, "centre's_charge_e": {"intrinsic": 1.27, "Bader": 1.96}, "dipole_moment_D": 0.13, "highest_filled_level_eV": -5.13, "orbital_gap_eV": 4.05, "zero_point_energy_kJ_per_mol": 1181.3, "entropy_at_298_K_J_per_mol_K": 640, "strongest_harmonic_infrared_bands_[cm⁻¹,km/mol]": [[823, 208], [1043, 164], [2944, 150], [3055, 112], [3127, 120]], "atoms_Å": "Ti 0.000 0.000 0.000; C 2.070 1.387 -0.179; C 2.470 0.049 -0.164; C 1.965 -0.572 -1.333; C 1.241 0.385 -2.049; C 1.270 1.592 -1.318; H 2.302 2.118 0.578; H 3.087 -0.406 0.593; H 2.094 -1.606 -1.610; H 0.722 0.228 -2.979; H 0.788 2.514 -1.603; C -1.960 0.581 1.334; C -0.934 0.255 2.224; C 0.083 1.225 2.093; C -0.353 2.185 1.162; C -1.593 1.775 0.664; H -2.860 0.012 1.168; H -0.904 -0.601 2.875; H 1.014 1.239 2.638; H 0.188 3.062 0.849; H -2.172 2.307 -0.072; C -1.008 -4.018 0.594; C -0.926 -2.570 1.071; N 0.267 -1.850 0.651; C 1.463 -2.500 1.148; C 1.829 -2.132 2.581; H -2.022 -4.394 0.747; H -0.336 -4.683 1.139; H -0.774 -4.096 -0.468; H -1.035 -2.571 2.168; H -1.791 -2.037 0.679; H 1.342 -3.586 1.093; H 2.308 -2.279 0.497; H 1.015 -2.363 3.271; H 2.711 -2.686 2.913; H 2.043 -1.065 2.664; C -2.229 1.299 -2.812; C -2.552 0.233 -1.772; N -1.403 -0.511 -1.300; C -1.076 -1.595 -2.216; C -2.186 -2.622 -2.422; H -3.139 1.793 -3.161; H -1.734 0.866 -3.684; H -1.564 2.059 -2.395; H -3.286 -0.455 -2.203; H -3.067 0.700 -0.933; H -0.782 -1.213 -3.208; H -0.205 -2.114 -1.818; H -1.775 -3.505 -2.918; H -2.611 -2.937 -1.469; H -2.997 -2.252 -3.050"}}, {"species": "TiCp2(NEt2)", "name": "bis(cyclopentadienyl)(diethylamido)titanium", "formula": "C14H20NTi", "spin": "doublet", "⟨S²⟩_in_ωB97M-V": 0.755, "starts_relaxed": {"by the learned potential": 40, "by DFT, until clearly higher": 2}, "in_PBE0-D3(BJ)": {"bonds_to_the_centre": [{"ligand": "Cp", "count": 2, "binds": "by 5 of its 5 possible donor atoms", "distances_Å": {"Ti–C": [2.367, 2.371, 2.388, 2.392, 2.398]}, "sum_of_those_bonds'_orders": 1.15, "ligand's_intrinsic_charge_e": -0.39}, {"ligand": "NEt2", "count": 1, "distances_Å": {"Ti–N": 1.983}, "bond_order": 0.92, "relaxed_force_constant_N_per_m": 227, "ligand's_intrinsic_charge_e": -0.35}], "angles_degrees": {"Cp–Ti–Cp": [133], "Cp–Ti–N": [113]}, "centre's_charge_e": {"intrinsic": 1.14, "Bader": 1.66}, "centre's_intrinsic_spin_population": 1.05, "dipole_moment_D": 0.29, "highest_filled_level_eV": -5.01, "orbital_gap_eV": 4.13, "zero_point_energy_kJ_per_mol": 811.8, "entropy_at_298_K_J_per_mol_K": 528, "strongest_harmonic_infrared_bands_[cm⁻¹,km/mol]": [[808, 198], [1042, 90], [3000, 98], [3112, 96], [3134, 84]], "atoms_Å": "Ti 0.000 0.000 0.000; C 2.361 0.204 -0.064; C 2.081 -1.022 0.570; C 1.415 -0.742 1.781; C 1.307 0.656 1.900; C 1.868 1.246 0.749; H 2.837 0.334 -1.022; H 2.319 -2.007 0.200; H 1.059 -1.472 2.492; H 0.845 1.190 2.715; H 1.937 2.302 0.541; C -1.651 1.471 0.916; C -1.624 0.326 1.734; C -2.015 -0.785 0.960; C -2.326 -0.312 -0.333; C -2.100 1.078 -0.362; H -1.386 2.474 1.213; H -1.323 0.294 2.769; H -2.095 -1.805 1.301; H -2.646 -0.926 -1.159; H -2.234 1.734 -1.208; C 0.648 -2.872 -2.506; C 1.152 -1.436 -2.460; N 0.167 -0.519 -1.907; C -0.677 -0.050 -2.996; C -0.106 1.183 -3.683; H 1.381 -3.535 -2.972; H -0.283 -2.946 -3.073; H 0.448 -3.230 -1.494; H 2.075 -1.416 -1.884; H 1.432 -1.123 -3.476; H -0.810 -0.846 -3.742; H -1.678 0.189 -2.643; H 0.904 0.997 -4.055; H -0.050 2.013 -2.976; H -0.726 1.488 -4.530"}}, {"species": "NEt2", "name": "diethylaminyl radical", "formula": "C4H10N", "smiles": "CC[N]CC", "spin": "doublet", "⟨S²⟩_in_ωB97M-V": 0.754}], "run_times": ["search over shapes, conformers and spins, with the learned potential OrbMol-v2, 3 runs (15 to 51 atoms): 29 to 918 s each on 4 vCPUs (AMD EPYC).", "PBE0-D3(BJ) relaxations and vibrations, in the DFT code (51 atoms): 840 s on 32 vCPUs (AMD EPYC).", "single points in four functionals, with PBE0's charges and bond orders, in the DFT code (51 atoms): 1,029 s on 32 vCPUs (Intel Xeon).", "PBE0-D3(BJ) relaxations and vibrations, in the DFT code (36 atoms): 1,419 s on 16 vCPUs (AMD EPYC).", "single points in four functionals, with PBE0's charges and bond orders, in the DFT code (36 atoms): 576 s on 16 vCPUs (AMD EPYC).", "PBE0-D3(BJ) relaxations and vibrations, in the DFT code (15 atoms): 48 s on 4 vCPUs (AMD EPYC).", "single points in four functionals, with PBE0's charges and bond orders, in the DFT code (15 atoms): 64 s on 4 vCPUs (AMD EPYC).", "PBE0-D3(BJ) single points of the two unrelaxed fragments, in the DFT code (36 atoms): 40 s on 16 vCPUs (AMD EPYC)."]}